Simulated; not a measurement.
{"material": "amorphous SiO₂/largely crystalline HfO₂ with an oxide layer of 75% V and 25% La", "family": "dipole layers between amorphous silica and largely crystalline hafnia", "design": {"dopant": "La", "codopant": "V", "share": 75}, "added_cations_1e14_per_cm2": {"La": 1.81, "V": 5.44}, "method": "Learned potentials made this structure. NEP89 quenched the two films, and PET-MAD relaxed them, and then, with every mass set to 25 u, melted the middle of the stack at 5000 K, held it at 3200 K for 4.5 ps, cooled it to 1400 K in 9 ps and then to 100 K, and relaxed it. r²SCAN at 500 eV (PAW, Γ point, dipole correction) then relaxed it for up to 12 steps, towards 0.12 eV/Å. Atoms tagged 0 stayed where the potentials put them, and those tagged 2 moved as one body. The undoped stacks' and crystalline oxides' values were calculated beforehand in the DFT code, with the same PAW files. A threshold shift is the vacuum step of a blank, which is the same stack with a layer of HfO₂, less this stack's.", "check_against_measurements": "This method missed its check: for six elements, differences between mean shifts were 0.32 V off, where 0.25 was allowed and predicting no change gives 0.44. That supports a large change's direction, and not its size. The other quantities are unchecked. No measured shift was compared for V.", "limits": "There is no silicon channel, gate metal or fixed charge, and the layer was put at the interface by hand. The potentials have no explicit long-range electrostatics. PET-MAD's energies favour large dipoles more than r²SCAN's do, so it probably exaggerates differences between layers. The slab's free faces can set its gap. The melt's height is fixed by an assumed volume for each oxide, which the added thickness mostly repeats.", "note": "This is one small glass. Its step scatters from glass to glass by 0.6 to 1.2 V, depending on the layer, so only the mean of many is a prediction. A state's shares are as the DFT code divides it among the atoms, and another division would give other shares.", "zero_of_the_shifts": "The blank only adds HfO₂ to HfO₂, which should shift nothing, yet its vacuum step lies 0.26 ± 0.05 V from that of the stack with no layer, for an unknown cause. So the zero of these shifts is unsure by about that much, and those from the blank were mostly more negative than the measured ones.", "threshold_shift_of_all_cells_V": {"mean": -0.343, "standard_error": 0.073, "cells": 127, "mean_from_the_stack_with_no_layer": -0.077}, "r2SCAN": {"vacuum_step_hafnia_less_silica_eV": 0.037, "slab_gap_eV": 2.374, "highest_filled_state_shares": {"O": 0.94, "Si": 0.0, "Hf": 0.05, "V": 0.01, "La": 0.0}, "lowest_empty_state_shares": {"O": 0.24, "Si": 0.0, "Hf": 0.04, "V": 0.72, "La": 0.0}, "threshold_shift_V": -1.054, "largest_force_left_eV_per_angstrom": 0.092, "dopants": {"La": {"effective_coordination_number": 4.84, "oxygen_bond_angstrom": 2.375, "share_of_its_oxygens_on_Si": 0.0, "share_of_its_oxygens_on_Hf": 0.4}, "V": {"effective_coordination_number": 3.99, "oxygen_bond_angstrom": 1.718, "share_of_its_oxygens_on_Si": 0.08, "share_of_its_oxygens_on_Hf": 0.62}}, "Si_O_Si_bridges": 47, "oxygens_on_one_Si": 2, "O_O_bonds": 0}, "structure_from_the_learned_potentials": {"cell_angstrom": [10.5, 10.5, 30.0], "elements": "O Si O O O Si Si Si Si O O Si O O O O Si O O O O O O Si O Si O O O O O Si O O O O Si O O Si O O Si O Si Si O O O Si Si Si Si O Si Si O Si O O O Si Si O O O O O O O O O O Hf O O O Hf Hf Hf O O O Hf O O O O Hf Hf Hf Hf O Hf Hf O O O O O Hf Hf O O O Hf Hf Hf O O O O O O O Hf O O O O O O O Hf O O Hf Hf Hf O O Hf O O O O Hf O O O O O O Hf O V O O O O O O O O O O O V O O V La V V O O O O La V", "tags": "10011101111111000001100011010111011110101011100001010001110100000111000122221112212121111111212211222121222122221112111221121212211122112211221211111111111111111111111111", "positions_angstrom": [[4.711, 10.006, 11.907], [4.524, 10.298, 5.848], [1.972, 4.996, 6.394], [3.225, 10.458, 9.838], [2.283, 5.168, 10.803], [4.036, 2.863, 12.087], [3.104, 3.962, 6.964], [10.068, 6.465, 12.228], [5.856, 9.159, 11.155], [0.834, 8.661, 10.221], [8.668, 6.129, 12.929], [0.63, 9.157, 11.743], [3.135, 3.928, 12.96], [7.32, 3.375, 10.667], [4.598, 0.019, 7.486], [3.506, 0.895, 5.185], [0.924, 6.164, 6.859], [7.426, 4.479, 6.241], [9.435, 8.549, 8.558], [0.697, 5.408, 12.738], [7.396, 9.617, 11.36], [1.912, 10.171, 6.79], [0.801, 6.593, 8.428], [9.848, 1.529, 6.192], [0.028, 7.978, 12.674], [7.475, 5.225, 13.566], [3.828, 8.836, 5.624], [8.046, 1.448, 12.164], [4.62, 3.964, 6.297], [4.026, 6.792, 19.421], [4.636, 5.968, 10.34], [10.451, 7.552, 9.414], [3.237, 8.404, 8.142], [5.562, 2.52, 12.546], [6.157, 5.346, 12.575], [3.089, 6.541, 13.024], [3.259, 0.059, 11.465], [7.57, 10.186, 7.441], [7.829, 3.646, 13.36], [2.565, 8.672, 6.668], [3.11, 1.555, 11.996], [9.697, 3.078, 6.599], [7.119, 2.798, 12.173], [5.888, 7.706, 11.793], [5.951, 6.223, 11.229], [2.15, 1.126, 6.068], [9.974, 0.565, 7.505], [9.91, 5.659, 6.475], [6.497, 2.114, 6.828], [3.615, 4.781, 9.967], [7.138, 0.727, 6.258], [8.524, 0.246, 11.211], [8.919, 4.444, 6.947], [8.658, 4.427, 8.565], [4.135, 9.626, 8.771], [7.327, 4.479, 9.478], [5.46, 9.127, 9.575], [2.298, 5.262, 12.432], [6.092, 4.233, 8.443], [2.052, 9.744, 12.186], [2.488, 2.455, 6.964], [8.942, 10.105, 8.323], [6.124, 3.7, 6.9], [1.508, 7.546, 6.185], [8.492, 1.073, 5.413], [7.171, 5.922, 10.196], [8.762, 0.492, 9.667], [9.863, 6.592, 10.6], [3.309, 4.565, 8.429], [6.03, 0.002, 5.312], [0.724, 1.404, 5.335], [4.216, 3.412, 10.575], [3.6, 2.734, 22.997], [5.35, 3.851, 23.279], [0.103, 5.261, 22.797], [5.344, 5.222, 24.747], [0.215, 8.02, 19.952], [2.687, 2.106, 15.865], [7.072, 5.349, 20.574], [7.103, 1.268, 24.388], [7.101, 0.011, 22.806], [6.758, 9.833, 18.784], [1.849, 10.472, 24.76], [5.512, 8.192, 18.94], [7.098, 7.985, 22.989], [1.509, 7.735, 14.887], [0.028, 1.786, 20.225], [8.877, 6.059, 20.886], [7.333, 1.03, 17.693], [3.794, 0.18, 20.682], [0.284, 5.957, 20.631], [10.057, 2.753, 16.228], [3.588, 5.262, 22.797], [1.635, 3.024, 19.391], [8.854, 3.85, 23.281], [8.847, 5.224, 24.748], [9.974, 4.533, 15.676], [5.307, 4.481, 21.199], [8.856, 10.472, 24.758], [5.351, 10.472, 24.761], [5.348, 9.102, 23.288], [3.52, 5.314, 20.694], [3.597, 0.01, 22.804], [1.842, 4.134, 21.118], [0.103, 2.735, 22.999], [3.594, 6.513, 24.382], [1.851, 3.852, 23.285], [0.02, 9.996, 20.492], [0.102, 0.012, 22.8], [0.096, 7.986, 22.992], [5.354, 2.415, 24.808], [1.843, 7.665, 24.812], [8.277, 3.524, 20.913], [6.141, 7.436, 17.174], [5.378, 9.211, 21.132], [3.602, 1.265, 24.388], [5.42, 1.296, 20.776], [2.116, 6.761, 21.255], [1.522, 5.952, 18.914], [1.853, 2.414, 24.815], [5.348, 7.662, 24.81], [5.928, 0.019, 16.448], [3.76, 9.348, 19.12], [7.095, 6.515, 24.377], [6.621, 7.126, 20.075], [7.093, 5.261, 22.793], [2.281, 7.921, 19.554], [8.848, 9.103, 23.284], [0.102, 1.263, 24.388], [3.581, 3.845, 19.154], [2.553, 1.394, 19.801], [6.935, 0.026, 20.746], [7.104, 2.736, 22.994], [8.844, 7.664, 24.809], [4.228, 8.72, 14.895], [8.725, 2.796, 17.941], [1.846, 9.103, 23.285], [3.596, 7.985, 22.998], [1.295, 2.997, 17.365], [10.289, 4.165, 19.459], [1.847, 5.223, 24.759], [8.852, 2.415, 24.815], [8.761, 9.498, 21.195], [0.096, 6.516, 24.382], [9.933, 10.291, 11.914], [4.955, 3.64, 18.046], [8.832, 6.659, 17.185], [0.062, 9.776, 15.825], [8.146, 1.184, 19.603], [8.508, 1.257, 15.989], [7.938, 8.244, 15.252], [7.14, 5.615, 15.077], [0.966, 2.096, 14.944], [0.107, 10.373, 18.463], [5.757, 2.138, 18.107], [3.195, 6.152, 15.812], [1.651, 8.31, 17.572], [7.509, 6.96, 16.246], [2.393, 0.446, 16.868], [4.109, 3.533, 16.545], [3.075, 7.327, 14.676], [0.75, 6.135, 16.705], [9.182, 2.778, 19.683], [5.129, 10.269, 14.988], [1.941, 9.489, 21.088], [6.139, 4.743, 18.52], [6.393, 10.323, 13.921], [4.045, 1.113, 14.734], [8.738, 10.137, 14.392], [1.065, 9.863, 17.136]]}, "structure_after_r2SCAN": {"cell_angstrom": [10.5, 10.5, 30.0], "elements": "O Si O O O Si Si Si Si O O Si O O O O Si O O O O O O Si O Si O O O O O Si O O O O Si O O Si O O Si O Si Si O O O Si Si Si Si O Si Si O Si O O O Si Si O O O O O O O O O O Hf O O O Hf Hf Hf O O O Hf O O O O Hf Hf Hf Hf O Hf Hf O O O O O Hf Hf O O O Hf Hf Hf O O O O O O O Hf O O O O O O O Hf O O Hf Hf Hf O O Hf O O O O Hf O O O O O O Hf O V O O O O O O O O O O O V O O V La V V O O O O La V", "tags": "10011101111111000001100011010111011110101011100001010001110100000111000122221112212121111111212211222121222122221112111221121212211122112211221211111111111111111111111111", "positions_angstrom": [[4.691, 9.98, 11.903], [4.524, 10.298, 5.848], [1.972, 4.996, 6.394], [3.222, 10.463, 9.833], [2.283, 5.195, 10.795], [4.026, 2.858, 12.084], [3.104, 3.962, 6.964], [10.059, 6.435, 12.227], [5.841, 9.143, 11.156], [0.818, 8.653, 10.232], [8.654, 6.119, 12.932], [0.618, 9.134, 11.762], [3.128, 3.934, 12.934], [7.313, 3.358, 10.657], [4.598, 0.019, 7.486], [3.506, 0.895, 5.185], [0.924, 6.164, 6.859], [7.426, 4.479, 6.241], [9.435, 8.549, 8.558], [0.673, 5.355, 12.715], [7.373, 9.612, 11.329], [1.912, 10.171, 6.79], [0.801, 6.593, 8.428], [9.848, 1.529, 6.192], [0.06, 7.93, 12.68], [7.464, 5.214, 13.584], [3.828, 8.836, 5.624], [8.031, 1.436, 12.161], [4.62, 3.964, 6.297], [4.037, 6.729, 19.51], [4.651, 5.95, 10.336], [10.443, 7.546, 9.42], [3.237, 8.404, 8.142], [5.554, 2.515, 12.534], [6.148, 5.335, 12.586], [3.039, 6.549, 13.04], [3.248, 0.051, 11.465], [7.57, 10.186, 7.441], [7.825, 3.64, 13.35], [2.565, 8.672, 6.668], [3.11, 1.543, 12.005], [9.697, 3.078, 6.599], [7.112, 2.79, 12.171], [5.889, 7.693, 11.793], [5.954, 6.209, 11.24], [2.15, 1.126, 6.068], [9.974, 0.565, 7.505], [9.91, 5.659, 6.475], [6.497, 2.114, 6.828], [3.61, 4.779, 9.971], [7.138, 0.727, 6.258], [8.515, 0.225, 11.227], [8.919, 4.444, 6.947], [8.658, 4.427, 8.565], [4.135, 9.626, 8.771], [7.326, 4.472, 9.482], [5.448, 9.111, 9.572], [2.282, 5.263, 12.428], [6.092, 4.233, 8.443], [2.032, 9.748, 12.182], [2.488, 2.455, 6.964], [8.942, 10.105, 8.323], [6.124, 3.7, 6.9], [1.508, 7.546, 6.185], [8.492, 1.073, 5.413], [7.178, 5.91, 10.206], [8.783, 0.472, 9.682], [9.852, 6.581, 10.597], [3.309, 4.565, 8.429], [6.03, 0.002, 5.312], [0.724, 1.404, 5.335], [4.188, 3.395, 10.564], [3.641, 2.681, 23.12], [5.391, 3.798, 23.402], [0.144, 5.208, 22.92], [5.384, 5.169, 24.87], [0.246, 7.969, 20.079], [2.712, 2.041, 15.997], [7.114, 5.271, 20.71], [7.144, 1.215, 24.511], [7.142, -0.042, 22.929], [6.77, 9.779, 18.886], [1.89, 10.419, 24.883], [5.536, 8.127, 19.079], [7.139, 7.932, 23.112], [1.499, 7.708, 14.959], [0.091, 1.706, 20.344], [8.913, 5.963, 21.015], [7.366, 0.97, 17.807], [3.832, 0.121, 20.803], [0.318, 5.918, 20.753], [10.101, 2.704, 16.345], [3.63, 5.209, 22.92], [1.676, 2.957, 19.523], [8.895, 3.797, 23.404], [8.888, 5.171, 24.871], [10.007, 4.476, 15.782], [5.348, 4.406, 21.313], [8.897, 10.419, 24.881], [5.392, 10.42, 24.884], [5.389, 9.05, 23.411], [3.571, 5.262, 20.821], [3.638, -0.043, 22.927], [1.904, 4.073, 21.235], [0.144, 2.682, 23.122], [3.635, 6.46, 24.505], [1.892, 3.799, 23.408], [0.051, 9.955, 20.625], [0.143, -0.041, 22.923], [0.138, 7.933, 23.115], [5.395, 2.362, 24.931], [1.884, 7.612, 24.935], [8.293, 3.423, 21.018], [6.162, 7.392, 17.272], [5.422, 9.14, 21.229], [3.643, 1.212, 24.511], [5.464, 1.226, 20.906], [2.163, 6.705, 21.356], [1.506, 5.91, 19.005], [1.894, 2.361, 24.938], [5.389, 7.609, 24.933], [6.022, -0.055, 16.483], [3.793, 9.291, 19.231], [7.136, 6.462, 24.5], [6.632, 7.03, 20.203], [7.134, 5.208, 22.916], [2.308, 7.873, 19.656], [8.89, 9.05, 23.407], [0.144, 1.21, 24.511], [3.607, 3.811, 19.248], [2.623, 1.338, 19.887], [6.977, -0.034, 20.864], [7.146, 2.683, 23.117], [8.885, 7.612, 24.932], [4.223, 8.673, 14.953], [8.771, 2.733, 18.061], [1.887, 9.05, 23.408], [3.637, 7.932, 23.121], [1.33, 2.928, 17.486], [10.326, 4.085, 19.62], [1.888, 5.17, 24.882], [8.893, 2.362, 24.938], [8.801, 9.442, 21.323], [0.137, 6.464, 24.505], [9.9, 10.24, 11.953], [4.98, 3.58, 18.152], [8.82, 6.573, 17.261], [0.059, 9.749, 15.926], [8.22, 1.086, 19.706], [8.536, 1.236, 16.074], [7.968, 8.189, 15.343], [7.139, 5.589, 15.098], [1.017, 2.06, 15.052], [0.157, 10.3, 18.577], [5.794, 2.07, 18.218], [3.193, 6.082, 15.815], [1.678, 8.25, 17.661], [7.506, 6.9, 16.327], [2.428, 0.367, 16.973], [4.141, 3.47, 16.645], [3.062, 7.293, 14.719], [0.775, 6.09, 16.799], [9.224, 2.7, 19.802], [5.149, 10.211, 15.057], [1.977, 9.445, 21.202], [6.161, 4.686, 18.573], [6.366, 10.254, 13.926], [4.074, 1.059, 14.832], [8.699, 10.123, 14.51], [1.081, 9.802, 17.233]]}, "run_times": ["melt and quench of 2 cells with the learned potential PET-MAD, 64 runs (170 atoms): 3,049 to 9,246 s each on 4 vCPUs (AMD EPYC).", "r²SCAN relaxation, 128 runs (170 atoms): 120 to 1,245 s each on 16 vCPUs (AMD EPYC, Intel Xeon).", "HSE06 single point, 4 runs (170 atoms): 857 to 1,393 s each on 16 vCPUs (AMD EPYC, Intel Xeon)."]}